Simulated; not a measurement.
{"series": "Core levels after adsorption of NHx on bare Ir(111)", "what_changes": "the number of H", "about": "These values are gathered from the members' own records, and the series may have further members that aren't given here. A pair of members is compared in the methods that have both. The methods disagree on it if two put it in opposite orders, each by more than any stated margin, and it's otherwise too close to tell if one is within that margin. Signs are counted likewise. A percentage is null where the mean size is within the margin. Agreement between methods doesn't show that they're right.", "quantities": [{"quantity": "N 1s binding energy from the Fermi level, in eV", "methods_and_checks": ["Plane-wave PAW DFT in VASP 6.6.1, as the difference of total energies with and without a core hole, corrected on a surface for the hole's periodic images. Each functional takes the same structure, which r²SCAN+rVV10 in our DFT code relaxed, mostly from a learned potential's proposal. Each element's binding energies are tied to one measured line, so the functionals' agreement on their size shows little, and it's their changes between members that test them. The runs have a frozen core, and on our test molecules r²SCAN's 2p shifts of Al, Si, P and S were on average 6 to 7% larger than all-electron PySCF's, by up to 0.6 eV, and some metals' were off by as large a share or more. A small shift whose initial- and final-state parts nearly cancel can be off by a larger one. A member with unlike atoms of an element gives the sort that its note names. Unless the quantity names an element, that atom can be of another element from one member to the next, as the one that binds comes first. Outside metals each face has its own zero, its vacuum level, so a change of binding energy between faces includes that of their potentials, and spectra wouldn't show it as it stands. Members can differ in their site and coverage, and their own records have the known errors."], "members": [{"member": "N", "note": "1s of N, bonded to 3 Ir of the surface", "r²SCAN": 397.48, "RPBE": 397.56, "PBEsol": 397.77}, {"member": "NH", "note": "1s of N in NH, bonded to H, and to 3 Ir of the surface", "r²SCAN": 398.04, "RPBE": 398.15, "PBEsol": 398.3}, {"member": "NH2", "note": "1s of N in NH2, bonded to 2 H, and to 2 Ir of the surface", "r²SCAN": 398.4, "RPBE": 398.49, "PBEsol": 398.56}, {"member": "NH3", "note": "1s of N in NH3, bonded to 3 H, and to Ir of the surface", "r²SCAN": 400.11, "RPBE": 400.12, "PBEsol": 400.06}], "agreement": {"margin": 0.1, "all methods": {"on_each_member's_sign": {"agree": 4, "disagree": 0}, "on_each_pair's_order": {"agree": 6, "disagree": 0}}, "RPBE against r²SCAN": {"on_each_member's_sign": {"agree": 4, "disagree": 0}, "on_each_pair's_order": {"agree": 6, "disagree": 0}, "mean_difference": 0.0725, "mean_absolute_difference_as_percent_of_the_mean_size": 0.0, "mean_absolute_difference_in_changes_between_members_as_percent_of_their_mean_size": 3.8}, "PBEsol against r²SCAN": {"on_each_member's_sign": {"agree": 4, "disagree": 0}, "on_each_pair's_order": {"agree": 6, "disagree": 0}, "mean_difference": 0.165, "mean_absolute_difference_as_percent_of_the_mean_size": 0.0, "mean_absolute_difference_in_changes_between_members_as_percent_of_their_mean_size": 13.6}}}, {"quantity": "shift from the substrate's own line, of a surface atom that the species has changed, in eV", "methods_and_checks": ["Plane-wave PAW DFT in VASP 6.6.1, as the difference of total energies with and without a core hole, corrected on a surface for the hole's periodic images. Each functional takes the same structure, which r²SCAN+rVV10 in our DFT code relaxed, mostly from a learned potential's proposal. Each element's binding energies are tied to one measured line, so the functionals' agreement on their size shows little, and it's their changes between members that test them. The runs have a frozen core, and on our test molecules r²SCAN's 2p shifts of Al, Si, P and S were on average 6 to 7% larger than all-electron PySCF's, by up to 0.6 eV, and some metals' were off by as large a share or more. A small shift whose initial- and final-state parts nearly cancel can be off by a larger one. A member with unlike atoms of an element gives the sort that its note names. Unless the quantity names an element, that atom can be of another element from one member to the next, as the one that binds comes first. Outside metals each face has its own zero, its vacuum level, so a change of binding energy between faces includes that of their potentials, and spectra wouldn't show it as it stands. Members can differ in their site and coverage, and their own records have the known errors."], "members": [{"member": "N", "note": "4f7/2 of surface Ir bonded to 9 Ir, and to N of the species", "r²SCAN": -0.05, "RPBE": -0.06, "PBEsol": -0.06}, {"member": "NH", "note": "4f7/2 of surface Ir bonded to 9 Ir, and to N of the species", "r²SCAN": -0.21, "RPBE": -0.21, "PBEsol": -0.2}, {"member": "NH2", "note": "4f7/2 of surface Ir bonded to 9 Ir, and to N of the species", "r²SCAN": -0.16, "RPBE": -0.17, "PBEsol": -0.16}, {"member": "NH3", "note": "4f7/2 of surface Ir bonded to 9 Ir, and to N of the species", "r²SCAN": -0.07, "RPBE": -0.09, "PBEsol": -0.08}], "agreement": {"margin": 0.1, "all methods": {"on_each_member's_sign": {"agree": 2, "disagree": 0, "too_close_to_tell": 2}, "on_each_pair's_order": {"agree": 2, "disagree": 0, "too_close_to_tell": 4}}, "RPBE against r²SCAN": {"on_each_member's_sign": {"agree": 2, "disagree": 0, "too_close_to_tell": 2}, "on_each_pair's_order": {"agree": 3, "disagree": 0, "too_close_to_tell": 3}, "mean_difference": -0.01, "mean_absolute_difference_as_percent_of_the_mean_size": 8.2, "mean_absolute_difference_in_changes_between_members_as_percent_of_their_mean_size": null}, "PBEsol against r²SCAN": {"on_each_member's_sign": {"agree": 2, "disagree": 0, "too_close_to_tell": 2}, "on_each_pair's_order": {"agree": 2, "disagree": 0, "too_close_to_tell": 4}, "mean_difference": -0.0025, "mean_absolute_difference_as_percent_of_the_mean_size": 6.1, "mean_absolute_difference_in_changes_between_members_as_percent_of_their_mean_size": null}}}]}